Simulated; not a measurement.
{"formula": "LiCo2P3O10", "space_group": "P2_1/m", "property": "effective masses", "method": {"name": "r²SCAN+U without spin–orbit coupling or phonons, as the bare bands' conductivity masses, averaged over each edge's carriers at 300 K", "program": "The DFT code and BoltzTraP2 26.3.1"}, "notes": ["A carrier's mass is the harmonic mean over directions.", "The distance to the next band is the least at one k-point, among the states within 0.1 eV of the edge.", "The moments are held in their order, which a real crystal may have lost at 300 K. Another order, even of nearly the same energy, can halve or double a heavy mass.", "Values are capped at 50 mₑ. A heavier mass is only rough, and the interpolation's noise can make it far too light.", "These masses can depend strongly on the U, and with the same U two codes differed by a quarter in one of our tests. Real carriers in such a crystal may hop as small polarons, which are left out.", "The remaining notes are on the crystal's structure and ground state.", "In our tests on oxides, the gap in r²SCAN with a U missed measured ones by 0.5 eV on average, and was about as often too wide as too narrow.", "r²SCAN+U can choose the wrong magnetic order, or give one to a crystal that really has none."], "caution": "Some of these results are doubtful; see the notes after them.", "structure": {"cell": {"a": 4.595, "b": 8.486, "c": 9.008, "beta": 97.86}, "sites": [["Li", "2a", 0, 0, 0], ["Co", "4f", 0.0368, 0.0692, 0.3356], ["P", "2e", 0.3302, 0.25, 0.8226], ["P", "2e", 0.4593, 0.25, 0.1428], ["P", "2e", 0.6041, 0.25, 0.5376], ["O", "2e", 0.2997, 0.25, 0.447], ["O", "2e", 0.5534, 0.25, 0.975], ["O", "2e", 0.5645, 0.25, 0.7112], ["O", "2e", 0.7589, 0.25, 0.239], ["O", "4f", 0.158, 0.0997, 0.8142], ["O", "4f", 0.2252, 0.5995, 0.4834], ["O", "4f", 0.2838, 0.1005, 0.1562]], "relaxed_in": "r²SCAN+U (U = 2.3 eV on Co)", "starting_structure": "a measured one from the Crystallography Open Database"}, "values": {"electron_mass_mₑ": 42, "electron_masses_by_direction_mₑ": {"along b": 16, "along c": "over 50", "normal to the bc plane": "over 50"}, "electron_density_of_states_mass_mₑ": 16, "effective_density_of_conduction_states_at_300_K_per_cm3": 1.6e+21, "distance_to_the_next_conduction_band_of_its_spin_eV": 0.0, "hole_mass_mₑ": 9.5, "hole_masses_by_direction_mₑ": {"along b": 3.6, "at 2° from c": 33, "at 2° from the normal to the bc plane": "over 50"}, "hole_density_of_states_mass_mₑ": 8.9, "effective_density_of_valence_states_at_300_K_per_cm3": 6.7e+20, "distance_to_the_next_valence_band_of_its_spin_eV": 0.02}, "ground_state": {"method": "r²SCAN+U", "program": "dft", "energy_above_hull_meV_per_atom": 0, "magnetic_order": "antiferromagnetic"}, "notes_on_the_results": {"notes": ["Electrons: 15.6 mₑ along b, 140 along c and over 15000 normal to the bc plane, with a harmonic mean of 41.8. Their density-of-states mass, with all bands and valleys, is 16.3 mₑ. At the edge's own wavevector, the next band of its spin lies 0.05 eV higher. Among the states within 0.1 eV of the edge, that vertical distance falls to zero.", "Holes: 3.61 mₑ along b, 32.6 at 2° from c and 110 at 2° from the normal to the bc plane, with a harmonic mean of 9.45. Their density-of-states mass, with all bands and valleys, is 8.90 mₑ. At the edge's own wavevector, the next band of its spin lies 0.10 eV lower. Among the states within 0.1 eV of the edge, that vertical distance falls to about 0.02 eV.", "The magnetic cell is twice as large as the crystal's primitive cell. That folds the bands, so the next band can be the same one, brought from another wavevector."], "on_the_method": {"known_error": "We have no test on magnets or on bands as narrow as its electrons' and holes', whose masses depend strongly on the functional and the U, and whose real carriers often hop as small polarons."}}, "run_times": {"this_property": ["r²SCAN+U single point with band energies, 8 runs (64 atoms, 60 k-points, spin-polarised): from 82 s (bands at 2 k-points) to 5.3 min (bands at 160 k-points) on 16 vCPUs (AMD EPYC), summing to 29 min.", "BoltzTraP2, band interpolation and Boltzmann transport (64 atoms, 24 bands, 214 irreducible k-points): 5 s on 4 vCPUs (AMD EPYC).", "Together these used 7.8 vCPU-hours."]}}